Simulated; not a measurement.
{"material": "amorphous SiO₂/largely crystalline HfO₂ with an oxide layer of 50% Ga and 50% Gd", "family": "dipole layers between amorphous silica and largely crystalline hafnia", "design": {"dopant": "Ga", "codopant": "Gd", "share": 50}, "added_cations_1e14_per_cm2": {"Ga": 3.63, "Gd": 3.63}, "method": "Learned potentials made this structure. NEP89 quenched the two films, and PET-MAD relaxed them, and then, with every mass set to 25 u, melted the middle of the stack at 5000 K, held it at 3200 K for 4.5 ps, cooled it to 1400 K in 9 ps and then to 100 K, and relaxed it. r²SCAN in VASP at 420 eV (PAW, Γ point, dipole correction) then relaxed it for up to 12 steps, towards 0.12 eV/Å. Atoms tagged 0 stayed where the potentials put them, and those tagged 2 moved as one body. A threshold shift is the vacuum step of a blank, which is the same stack with a layer of HfO₂, less this stack's. The learned potential is poor for open 4f shells, so it melted Y in place of Gd, and only the DFT relaxation tells the two apart. There Gd is trivalent, with its 4f electrons held in the core, so their levels are left out of the gap. Our DFT code has no PAW file of Eu, Gd or Yb with 4f in the core, so VASP calculated these cells. The undoped ones are our DFT code's.", "check_against_measurements": "This method missed its check: for six elements, differences between mean shifts were 0.32 V off, where 0.25 was allowed and predicting no change gives 0.44. That supports a large change's direction, and not its size. The other quantities are unchecked. No measured shift was compared for Ga. Measured with Gd alone, in other stacks: about −0.35 V from a cap of unknown dose, though +0.11 V without the gate's silicon overlayer (Caraveo-Frescas et al., Applied Physics Letters, 2012).", "limits": "There is no silicon channel, gate metal or fixed charge, and the layer was put at the interface by hand. The potentials have no explicit long-range electrostatics. PET-MAD's energies favour large dipoles more than r²SCAN's do, so it probably exaggerates differences between layers. The slab's free faces can set its gap. The melt's height is fixed by an assumed volume for each oxide, which the added thickness mostly repeats.", "note": "This is one small glass. Its step scatters from glass to glass by 0.6 to 1.2 V, depending on the layer, so only the mean of many is a prediction. A state's shares are of its weight inside VASP's PAW spheres, and another division would give other shares.", "zero_of_the_shifts": "The blank only adds HfO₂ to HfO₂, which should shift nothing, yet its vacuum step lies 0.26 ± 0.05 V from that of the stack with no layer, for an unknown cause. So the zero of these shifts is unsure by about that much, and those from the blank were mostly more negative than the measured ones. This layer's mean shift is negative from the blank and positive from the stack with no layer, so the calculation doesn't show which way it moves a threshold.", "threshold_shift_of_all_cells_V": {"mean": -0.247, "standard_error": 0.072, "cells": 127, "mean_from_the_stack_with_no_layer": 0.017}, "r2SCAN": {"vacuum_step_hafnia_less_silica_eV": -1.582, "slab_gap_eV": 3.995, "highest_filled_state_shares": {"Si": 0.0, "O": 0.92, "Hf": 0.01, "Gd": 0.0, "Ga": 0.06}, "lowest_empty_state_shares": {"Si": 0.04, "O": 0.35, "Hf": 0.17, "Gd": 0.14, "Ga": 0.3}, "threshold_shift_V": -0.44, "largest_force_left_eV_per_angstrom": 0.098, "dopants": {"Ga": {"effective_coordination_number": 3.65, "oxygen_bond_angstrom": 1.844, "share_of_its_oxygens_on_Si": 0.58, "share_of_its_oxygens_on_Hf": 0.17}, "Gd": {"effective_coordination_number": 5.92, "oxygen_bond_angstrom": 2.336, "share_of_its_oxygens_on_Si": 0.29, "share_of_its_oxygens_on_Hf": 0.67}}, "Si_O_Si_bridges": 43, "oxygens_on_one_Si": 10, "O_O_bonds": 0}, "structure_from_the_learned_potentials": {"cell_angstrom": [10.5, 10.5, 29.0], "elements": "Si O O Si O O Si O O O O O O O O O O O Si Si O Si O O O O Si Si O O Si O O Si Si O Si O Si Si O O O O Si Si O O O O O O O Si Si O O O Si Si Si O O Si O O O Si O O O Si O Hf Hf O Hf O O O Hf O O Hf O O O O O O Hf Hf Hf O O O O Hf O Hf Hf O O Hf Hf O O Hf O Hf Hf O Hf O Hf O Hf O O O O O Hf O O Hf O O O Hf O O O O O O O O O O O Hf O Hf O O Gd O O O O O O O Ga Gd O O Gd Gd Ga Ga O Ga", "tags": "11011001011100100110111101100100010001010000011110010010001101101000101011122212211221222112121122221112122112222112111122112212112121122122111211111111111111111111", "positions_angstrom": [[4.757, 9.811, 11.35], [3.073, 6.666, 9.954], [6.627, 9.704, 5.538], [9.107, 2.5, 12.03], [5.908, 5.52, 12.212], [6.718, 4.893, 7.732], [4.509, 2.993, 8.445], [5.882, 2.932, 9.306], [7.6, 8.615, 7.829], [4.072, 10.062, 15.487], [9.865, 1.992, 17.843], [7.446, 9.351, 10.741], [5.556, 5.339, 5.394], [1.045, 4.351, 6.055], [5.847, 0.542, 11.399], [8.348, 3.036, 8.395], [1.243, 9.675, 5.668], [7.504, 4.838, 10.2], [1.416, 1.978, 12.846], [0.204, 8.68, 6.445], [2.833, 7.506, 12.307], [7.262, 10.437, 11.934], [3.845, 9.952, 10.04], [9.389, 10.038, 9.598], [4.457, 6.346, 7.514], [10.349, 2.513, 13.13], [1.942, 7.375, 10.943], [7.862, 9.688, 6.614], [9.864, 2.401, 6.358], [1.749, 2.349, 11.273], [4.021, 10.445, 8.554], [7.293, 3.114, 5.946], [2.915, 6.08, 5.421], [0.769, 2.299, 9.879], [3.371, 5.82, 8.577], [4.822, 3.277, 6.865], [7.117, 3.914, 8.975], [1.021, 0.77, 9.434], [1.555, 5.878, 6.311], [7.395, 5.039, 11.802], [3.652, 4.265, 8.994], [3.831, 10.454, 5.434], [1.917, 5.953, 7.892], [3.85, 1.557, 8.644], [6.113, 4.17, 6.393], [3.491, 3.709, 14.722], [8.989, 7.509, 10.062], [7.939, 3.58, 12.403], [4.043, 10.057, 12.781], [1.891, 1.73, 6.287], [5.171, 9.845, 7.572], [1.417, 0.511, 13.544], [8.015, 0.734, 7.103], [0.844, 2.901, 6.791], [9.554, 7.182, 11.59], [9.223, 9.119, 5.936], [2.683, 10.059, 7.719], [0.941, 3.118, 8.405], [0.473, 9.759, 9.408], [8.278, 8.845, 9.451], [2.395, 0.167, 6.232], [2.293, 2.849, 13.965], [5.306, 8.307, 11.228], [8.362, 2.306, 6.924], [1.352, 8.825, 10.415], [4.749, 7.971, 5.515], [0.517, 7.113, 6.053], [4.431, 6.442, 5.9], [8.571, 6.061, 12.221], [0.293, 8.938, 8.052], [9.845, 2.709, 10.579], [5.069, 9.499, 5.973], [9.609, 8.336, 12.749], [6.187, 2.058, 19.488], [9.088, 0.059, 17.898], [3.666, 9.042, 21.786], [4.783, 7.294, 22.075], [6.148, 0.291, 23.548], [5.165, 8.936, 17.875], [3.664, 5.548, 21.787], [4.781, 0.293, 22.072], [2.562, 8.635, 18.37], [9.63, 0.016, 15.831], [7.447, 9.036, 23.176], [3.666, 2.045, 21.785], [0.036, 7.263, 19.949], [8.916, 5.54, 21.787], [6.192, 2.037, 21.589], [8.591, 0.287, 23.598], [4.892, 7.798, 13.975], [8.918, 7.332, 18.024], [2.198, 9.041, 23.18], [0.953, 5.388, 19.534], [3.342, 3.795, 23.599], [2.947, 4.009, 16.267], [4.996, 3.854, 19.974], [8.591, 3.785, 23.597], [4.781, 3.796, 22.073], [8.596, 7.289, 23.604], [7.443, 2.036, 23.174], [3.753, 3.914, 18.21], [2.494, 5.811, 18.314], [7.773, 9.028, 17.804], [2.195, 2.043, 23.175], [9.635, 8.707, 14.766], [0.899, 3.794, 23.549], [8.918, 9.036, 21.786], [1.079, 9.177, 19.542], [0.005, 3.984, 16.106], [10.035, 7.288, 22.078], [10.031, 3.788, 22.074], [0.946, 9.032, 21.596], [7.446, 5.538, 23.176], [7.56, 7.315, 19.642], [6.426, 9.11, 19.4], [3.347, 7.296, 23.606], [0.997, 1.933, 19.268], [7.848, 5.603, 17.842], [5.091, 5.452, 17.97], [4.818, 2.191, 17.957], [6.194, 9.035, 21.592], [6.154, 7.289, 23.549], [4.004, 7.301, 18.098], [2.225, 0.376, 19.638], [6.149, 3.792, 23.547], [2.195, 5.544, 23.179], [5.066, 0.243, 19.92], [0.942, 2.037, 21.591], [8.438, 1.031, 12.057], [9.031, 3.951, 17.616], [6.193, 5.539, 21.591], [10.333, 8.969, 17.982], [0.944, 5.537, 21.593], [7.486, 0.564, 19.118], [10.171, 0.269, 19.828], [3.342, 0.295, 23.598], [8.915, 2.036, 21.783], [2.22, 3.579, 19.448], [0.904, 7.288, 23.554], [0.9, 0.293, 23.548], [1.887, 1.557, 17.39], [6.521, 5.478, 19.43], [4.997, 7.268, 19.934], [10.032, 0.288, 22.074], [10.395, 5.782, 17.841], [3.526, 5.2, 14.09], [1.4, 5.867, 16.15], [7.754, 3.074, 16.341], [7.006, 9.854, 13.473], [0.567, 6.565, 11.303], [6.287, 5.551, 15.342], [3.433, 7.022, 16.158], [8.903, 7.441, 15.978], [10.207, 3.815, 19.78], [6.39, 3.799, 15.489], [2.57, 9.075, 14.079], [7.482, 3.592, 19.232], [4.917, 2.952, 14.828], [3.69, 0.186, 17.839], [0.491, 1.926, 15.742], [5.331, 9.674, 14.211], [4.714, 6.315, 15.056], [0.924, 7.927, 15.022], [4.76, 6.972, 12.268]]}, "structure_after_r2SCAN": {"cell_angstrom": [10.5, 10.5, 29.0], "elements": "Si O O Si O O Si O O O O O O O O O O O Si Si O Si O O O O Si Si O O Si O O Si Si O Si O Si Si O O O O Si Si O O O O O O O Si Si O O O Si Si Si O O Si O O O Si O O O Si O Hf Hf O Hf O O O Hf O O Hf O O O O O O Hf Hf Hf O O O O Hf O Hf Hf O O Hf Hf O O Hf O Hf Hf O Hf O Hf O Hf O O O O O Hf O O Hf O O O Hf O O O O O O O O O O O Hf O Hf O O Gd O O O O O O O Ga Gd O O Gd Gd Ga Ga O Ga", "tags": "11011001011100100110111101100100010001010000011110010010001101101000101011122212211221222112121122221112122112222112111122112212112121122122111211111111111111111111", "positions_angstrom": [[4.748, 9.695, 11.286], [3.085, 6.654, 9.947], [6.627, 9.704, 5.538], [9.06, 2.403, 11.941], [5.935, 5.45, 12.127], [6.718, 4.893, 7.732], [4.509, 2.993, 8.445], [5.88, 2.942, 9.314], [7.6, 8.615, 7.829], [4.035, 10.019, 15.342], [9.698, 1.919, 17.519], [7.442, 9.152, 10.737], [5.556, 5.339, 5.394], [1.045, 4.351, 6.055], [5.875, 0.395, 11.327], [8.348, 3.036, 8.395], [1.243, 9.675, 5.668], [7.572, 4.816, 10.18], [1.395, 1.887, 12.677], [0.204, 8.68, 6.445], [2.801, 7.444, 12.284], [7.281, 10.292, 11.876], [3.804, 9.93, 10.021], [9.361, 9.951, 9.632], [4.457, 6.346, 7.514], [10.319, 2.409, 13.009], [1.93, 7.334, 10.912], [7.862, 9.688, 6.614], [9.864, 2.401, 6.358], [1.732, 2.322, 11.141], [4.021, 10.445, 8.554], [7.293, 3.114, 5.946], [2.915, 6.08, 5.421], [0.728, 2.262, 9.808], [3.371, 5.82, 8.577], [4.822, 3.277, 6.865], [7.117, 3.914, 8.975], [0.962, 0.736, 9.362], [1.555, 5.878, 6.311], [7.422, 4.976, 11.777], [3.652, 4.265, 8.994], [3.831, 10.454, 5.434], [1.917, 5.953, 7.892], [3.85, 1.557, 8.644], [6.113, 4.17, 6.393], [3.456, 3.672, 14.388], [8.996, 7.368, 9.92], [7.917, 3.492, 12.361], [4.059, 9.951, 12.718], [1.891, 1.73, 6.287], [5.171, 9.845, 7.572], [1.39, 0.432, 13.387], [8.015, 0.734, 7.103], [0.844, 2.901, 6.791], [9.554, 7.081, 11.45], [9.223, 9.119, 5.936], [2.683, 10.059, 7.719], [0.941, 3.118, 8.405], [0.447, 9.723, 9.421], [8.274, 8.744, 9.416], [2.395, 0.167, 6.232], [2.228, 2.827, 13.724], [5.239, 8.181, 11.108], [8.362, 2.306, 6.924], [1.337, 8.789, 10.416], [4.749, 7.971, 5.515], [0.517, 7.113, 6.053], [4.431, 6.442, 5.9], [8.626, 5.976, 12.19], [0.293, 8.938, 8.052], [9.795, 2.635, 10.505], [5.069, 9.499, 5.973], [9.566, 8.332, 12.49], [5.975, 2.023, 19.095], [8.853, 0.022, 17.547], [3.418, 8.98, 21.369], [4.536, 7.232, 21.658], [5.901, 0.229, 23.13], [4.968, 8.82, 17.529], [3.417, 5.485, 21.37], [4.534, 0.231, 21.655], [2.324, 8.547, 18.014], [9.403, -0.017, 15.516], [7.199, 8.974, 22.759], [3.418, 1.983, 21.368], [-0.212, 7.207, 19.562], [8.669, 5.478, 21.37], [5.945, 1.975, 21.172], [8.344, 0.225, 23.18], [4.988, 7.704, 13.873], [8.672, 7.275, 17.63], [1.951, 8.979, 22.762], [0.73, 5.342, 19.136], [3.094, 3.733, 23.182], [2.868, 4.041, 15.895], [4.756, 3.801, 19.576], [8.343, 3.723, 23.179], [4.533, 3.734, 21.656], [8.348, 7.227, 23.186], [7.196, 1.974, 22.756], [3.523, 3.857, 17.842], [2.282, 5.749, 17.942], [7.556, 8.987, 17.45], [1.948, 1.981, 22.758], [9.41, 8.692, 14.479], [0.652, 3.731, 23.132], [8.67, 8.974, 21.369], [0.82, 9.103, 19.141], [-0.192, 3.935, 15.811], [9.788, 7.226, 21.661], [9.784, 3.726, 21.656], [0.699, 8.97, 21.178], [7.199, 5.475, 22.759], [7.298, 7.258, 19.236], [6.214, 9.06, 19.017], [3.1, 7.233, 23.188], [0.796, 1.877, 18.91], [7.661, 5.515, 17.507], [4.864, 5.406, 17.577], [4.642, 2.179, 17.566], [5.947, 8.973, 21.174], [5.906, 7.227, 23.132], [3.768, 7.239, 17.74], [1.958, 0.294, 19.27], [5.902, 3.729, 23.13], [1.948, 5.482, 22.762], [4.837, 0.196, 19.52], [0.695, 1.975, 21.174], [8.417, 0.928, 11.986], [8.86, 3.889, 17.316], [5.946, 5.476, 21.174], [10.087, 8.918, 17.591], [0.696, 5.475, 21.176], [7.24, 0.52, 18.731], [9.926, 0.194, 19.45], [3.094, 0.232, 23.18], [8.668, 1.974, 21.366], [1.974, 3.543, 19.074], [0.657, 7.226, 23.137], [0.653, 0.231, 23.131], [1.756, 1.605, 17.072], [6.282, 5.423, 19.037], [4.738, 7.174, 19.558], [9.784, 0.225, 21.656], [10.179, 5.765, 17.469], [3.602, 5.14, 13.711], [1.168, 5.821, 15.77], [7.646, 2.866, 16.073], [7.062, 9.725, 13.429], [0.574, 6.475, 11.217], [6.243, 5.357, 15.112], [3.257, 6.998, 15.768], [8.623, 7.396, 15.612], [9.964, 3.785, 19.369], [6.308, 3.595, 15.176], [2.521, 8.952, 14.032], [7.25, 3.543, 18.89], [4.819, 2.81, 14.496], [3.513, 0.154, 17.525], [0.293, 1.861, 15.422], [5.335, 9.558, 14.123], [4.688, 6.19, 14.886], [0.689, 7.903, 14.804], [4.727, 6.85, 12.189]]}, "run_times": ["melt and quench of 2 cells with the learned potential PET-MAD, 64 runs (164 atoms): 2,057 to 6,006 s each on 4 vCPUs (AMD EPYC, Intel Xeon).", "r²SCAN relaxation in VASP, 128 runs (164 atoms): 803 to 10,857 s each on 16 vCPUs (AMD EPYC, Intel Xeon).", "HSE06 single point in VASP, 4 runs (164 atoms): 1,574 to 2,315 s each on 16 vCPUs (AMD EPYC, Intel Xeon)."]}